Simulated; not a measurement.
{"formula": "Nb12VSn3", "space_group": "Pmmm", "property": "magnetic moments under pressure", "method": {"name": "r²SCAN, from cells of slightly less and more volume with the shape and atoms relaxed, at 0 K", "program": "dft", "known_error": "In our tests of r²SCAN on three strongly magnetic metals, the net moment's fall with pressure was within 12% of the measured one in two of them, but three times too small in YFe₂, and in 29 crystals whose d ln m/d ln V was 1 or more, another meta-GGA found no magnetic order in half, and typically differed by a factor of two in the rest."}, "notes": ["The values leave out spin–orbit coupling.", "The remaining notes are on the crystal's structure and ground state.", "r²SCAN can give a metal moments that are too large, or that the real one lacks, and can choose the wrong order."], "values": {"log_moment_slope_with_log_volume": 7.5, "hydrostatic_bulk_modulus_GPa": 171}, "structure": {"cell": {"a": 5.261, "b": 5.28, "c": 10.53}, "sites": [["Nb", "2i", 0.2605, 0, 0], ["Nb", "2j", 0.2486, 0, 0.5], ["Nb", "2r", 0, 0.5, 0.1178], ["Nb", "2r", 0, 0.5, 0.3717], ["Nb", "4v", 0.5, 0.258, 0.2421], ["V", "1f", 0.5, 0.5, 0], ["Sn", "1h", 0.5, 0.5, 0.5], ["Sn", "2q", 0, 0, 0.2495]], "relaxed_in": "r²SCAN", "starting_structure": "a calculated one from the Alexandria database"}, "ground_state": {"method": "r²SCAN", "program": "dft", "energy_above_hull_meV_per_atom": 0, "magnetic_order": "ferrimagnetic"}, "notes_on_the_results": {"notes": ["With 2% less and more volume (steps of 0.02 in ln V), and the shape and atoms relaxed, in the same magnetic order, the pressure changes by +3.56 and −3.27 GPa, which is a bulk modulus of 171 GPa. Each 1% of volume changes a by 0.33%, b by 0.33% and c by 0.34%.", "The integral of the spin density's size, which is 0.12 μB per atom, changes by −14.79% when squeezed and by +15.20% when stretched, so d ln m/d ln V is 7.50. The net moment changes by +0.008 and −0.018 μB per formula unit."]}, "run_times": {"this_property": ["r²SCAN relaxation in a fixed cell, 6 runs (16 atoms, 294 k-points, spin-polarised): from 69 s to 4.7 min (both of those: 4 steps) on 16 vCPUs (Intel Xeon), summing to 14 min."]}}